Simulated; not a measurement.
{"material": "amorphous SiO₂/largely crystalline HfO₂ with an oxide layer of 50% Al and 50% Mg, at 3.6×10¹⁴ cations/cm²", "family": "thinner and thicker dipole layers between amorphous silica and largely crystalline hafnia", "design": {"dopant": "Mg", "codopant": "Al", "share": 50, "cations": 4}, "added_cations_1e14_per_cm2": {"Al": 1.81, "Mg": 1.81}, "method": "Learned potentials made this structure. NEP89 quenched the two films, and PET-MAD relaxed them, and then, with every mass set to 25 u, melted the middle of the stack at 5000 K, held it at 3200 K for 4.5 ps, cooled it to 1400 K in 9 ps and then to 100 K, and relaxed it. r²SCAN at 500 eV (PAW, Γ point, dipole correction) then relaxed it for up to 12 steps, towards 0.12 eV/Å. Atoms tagged 0 stayed where the potentials put them, and those tagged 2 moved as one body. The undoped stacks' and crystalline oxides' values were calculated beforehand in the DFT code, with the same PAW files. A threshold shift is the vacuum step of a blank, which is the same stack with a layer of HfO₂, less this stack's. The blank's layer has as many cations as this one. What HSE06 adds to the blank is taken from a blank with eight. No cell was tested for whether bonds still join the silica to the hafnia.", "check_against_measurements": "At this dose the method failed its check. With La, Al and Y, mean shifts from the blank were 0.165 V off, where predicting no shift gives 0.166, though the three came out in the measured order. From the stack with no layer, which wasn't the check's zero, they were 0.05 V off. The measured values were interpolated or scaled from other doses, and the other elements and quantities are unchecked at this one. Measured with Al alone, in other stacks: +40 mV for each 10¹⁴/cm² (Suarez-Segovia et al., IEEE Electron Device Letters), and +0.12 V for 0.56 nm of its oxide (Zheng et al., IEEE Transactions on Electron Devices, 2022). Measured with Mg alone, in other stacks: −0.2 V (Ritzenthaler et al., ICICDT 2015) and −0.5 V (Sato et al., VLSI Symposium 2008), both at unknown doses.", "limits": "There is no silicon channel, gate metal or fixed charge, and the layer was put at the interface by hand. The potentials have no explicit long-range electrostatics. PET-MAD's energies favour large dipoles more than r²SCAN's do, so it probably exaggerates differences between layers. The slab's free faces can set its gap. The melt's height is fixed by an assumed volume for each oxide, which the added thickness mostly repeats.", "note": "This is one small glass. Its step scatters from glass to glass by 0.6 to 1.2 V, depending on the layer, so only the mean of many is a prediction. A state's shares are as the DFT code divides it among the atoms, and another division would give other shares.", "zero_of_the_shifts": "The blank only adds HfO₂ to HfO₂, which should shift nothing, yet its vacuum step lies 0.21 ± 0.05 V from that of the stack with no layer, for an unknown cause. So the zero of these shifts is unsure by about that much, and those from the blank were mostly more negative than the measured ones. This layer's mean shift is negative from the blank and positive from the stack with no layer, so the calculation doesn't show which way it moves a threshold.", "threshold_shift_of_all_cells_V": {"mean": -0.054, "standard_error": 0.075, "cells": 126, "mean_from_the_stack_with_no_layer": 0.156}, "r2SCAN": {"vacuum_step_hafnia_less_silica_eV": -1.875, "slab_gap_eV": 3.819, "highest_filled_state_shares": {"O": 0.95, "Si": 0.04, "Hf": 0.0, "Al": 0.0, "Mg": 0.01}, "lowest_empty_state_shares": {"O": 0.39, "Si": 0.0, "Hf": 0.6, "Al": 0.0, "Mg": 0.0}, "threshold_shift_V": 0.956, "largest_force_left_eV_per_angstrom": 0.119, "dopants": {"Al": {"effective_coordination_number": 4.33, "oxygen_bond_angstrom": 1.799, "share_of_its_oxygens_on_Si": 0.25, "share_of_its_oxygens_on_Hf": 0.62}, "Mg": {"effective_coordination_number": 3.54, "oxygen_bond_angstrom": 1.978, "share_of_its_oxygens_on_Si": 0.75, "share_of_its_oxygens_on_Hf": 0.38}}, "Si_O_Si_bridges": 43, "oxygens_on_one_Si": 10, "O_O_bonds": 0}, "structure_from_the_learned_potentials": {"cell_angstrom": [10.5, 10.5, 27.0], "elements": "O Si O Si O O O O O O Si O Si O O O O Si O Si O O O Si O O Si O O O O Si Si Si O O Si O Si O O O O O O O Si Si Si O Si O Si Si O Si O O O O Si O Si Si O O O O O O Si O O Hf O O Hf Hf Hf Hf O Hf O O Hf O Hf Hf Hf Hf O Hf O O O Hf O O Hf Hf O O O O O O O O O O O Hf Hf O O O O O Hf O Hf Hf O Hf Hf O O O Hf O O O O O O O Hf O O O O O O O Al O O Mg O Al O O Mg", "tags": "011100111010010010100100011001100000111000110001110100000111101111111011211212222112122221111221122112222122121211212221211211122221121111121211111111111", "positions_angstrom": [[3.092, 1.121, 7.417], [0.01, 6.345, 11.951], [5.404, 5.765, 9.445], [6.722, 8.617, 10.997], [2.183, 6.984, 5.626], [3.866, 6.94, 7.666], [1.916, 2.186, 9.47], [9.652, 7.177, 12.967], [7.068, 8.224, 14.353], [9.058, 6.115, 8.335], [2.177, 9.847, 10.863], [5.565, 9.463, 7.259], [1.804, 0.98, 8.383], [10.498, 6.803, 10.372], [3.583, 2.873, 5.603], [0.832, 9.074, 6.264], [10.442, 4.386, 9.088], [8.568, 6.41, 6.825], [1.88, 10.124, 9.296], [7.041, 9.083, 7.82], [3.903, 4.361, 7.9], [10.097, 4.772, 11.944], [1.005, 6.893, 7.938], [4.42, 4.039, 6.386], [9.868, 6.897, 5.935], [9.04, 10.006, 14.192], [7.621, 9.564, 13.572], [9.535, 0.22, 5.256], [8.294, 2.97, 7.886], [3.06, 0.74, 11.396], [1.598, 6.453, 12.282], [8.001, 0.454, 5.789], [0.483, 0.132, 5.991], [3.167, 1.306, 5.812], [6.786, 10.088, 5.051], [8.024, 4.979, 6.202], [4.371, 4.519, 12.177], [5.922, 4.453, 11.682], [6.541, 5.487, 10.563], [7.524, 7.674, 7.067], [7.779, 2.079, 5.61], [0.487, 0.898, 7.438], [7.076, 8.919, 9.416], [9.288, 2.786, 13.305], [7.997, 10.326, 7.318], [5.934, 3.531, 6.592], [3.774, 6.914, 6.022], [8.921, 3.686, 9.286], [2.386, 2.267, 11.023], [1.055, 2.524, 11.915], [7.532, 3.424, 6.534], [5.38, 9.316, 11.475], [3.947, 5.738, 8.773], [5.308, 9.598, 5.662], [4.627, 8.132, 5.31], [0.841, 7.464, 6.414], [4.285, 0.281, 5.244], [9.262, 2.669, 10.545], [7.869, 9.251, 11.992], [6.904, 6.956, 11.17], [10.05, 3.165, 11.899], [4.343, 5.45, 5.558], [0.03, 6.042, 8.958], [2.801, 6.809, 11.28], [7.762, 4.653, 9.915], [4.065, 6.111, 11.994], [3.501, 3.418, 11.277], [2.752, 5.987, 9.844], [6.512, 0.215, 13.86], [1.712, 0.873, 5.18], [9.097, 3.779, 14.595], [2.898, 8.404, 11.009], [3.821, 3.041, 19.942], [6.422, 8.198, 16.401], [5.006, 1.124, 17.182], [9.021, 8.287, 21.897], [1.43, 8.045, 16.613], [10.318, 3.036, 21.525], [2.407, 8.289, 20.424], [5.07, 3.037, 21.526], [6.542, 10.037, 20.134], [0.413, 9.916, 13.74], [4.827, 9.397, 15.882], [9.07, 6.536, 19.939], [8.701, 10.11, 17.749], [9.021, 1.289, 21.896], [10.318, 6.536, 21.524], [10.319, 10.036, 21.526], [7.655, 1.287, 20.421], [1.514, 4.752, 16.333], [2.642, 8.117, 18.31], [4.21, 2.998, 17.804], [1.087, 0.998, 14.689], [9.07, 10.035, 19.939], [3.772, 8.29, 21.9], [6.781, 4.803, 16.416], [10.151, 0.943, 17.32], [3.772, 4.793, 21.901], [2.406, 4.79, 20.425], [4.106, 6.391, 17.805], [5.131, 8.198, 18.039], [0.962, 4.787, 21.947], [3.772, 1.29, 21.899], [9.022, 4.788, 21.897], [1.293, 6.539, 20.136], [1.136, 8.432, 14.738], [9.072, 3.037, 19.938], [6.215, 8.286, 21.945], [8.475, 3.066, 15.971], [6.543, 3.036, 20.136], [0.043, 4.463, 14.961], [5.069, 10.036, 21.526], [1.466, 1.386, 16.566], [7.753, 8.28, 18.281], [6.214, 1.286, 21.947], [8.025, 6.663, 16.229], [1.292, 3.037, 20.137], [1.293, 10.039, 20.137], [7.656, 4.787, 20.421], [7.864, 1.384, 18.368], [2.405, 1.288, 20.425], [9.14, 6.758, 17.845], [10.113, 8.587, 17.398], [7.655, 8.287, 20.422], [3.936, 9.915, 17.746], [2.762, 4.694, 18.195], [2.739, 1.415, 18.301], [3.821, 10.038, 19.941], [5.069, 6.536, 21.525], [6.542, 6.536, 20.134], [3.821, 6.54, 19.941], [8.175, 4.751, 18.098], [4.409, 1.26, 14.391], [0.964, 8.287, 21.949], [5.472, 3.343, 15.994], [0.587, 3.243, 17.339], [9.202, 2.82, 17.821], [5.375, 4.696, 18.105], [0.4, 6.182, 17.199], [0.964, 1.286, 21.949], [2.882, 3.046, 16.065], [6.214, 4.786, 21.947], [7.24, 10.138, 16.406], [2.742, 6.426, 16.225], [5.664, 0.443, 15.495], [2.211, 9.993, 16.701], [4.097, 4.141, 13.689], [4.871, 0.235, 12.668], [5.496, 6.348, 16.197], [4.22, 2.901, 14.829], [7.838, 4.822, 14.438], [0.902, 9.873, 11.826], [8.238, 6.696, 14.104]]}, "structure_after_r2SCAN": {"cell_angstrom": [10.5, 10.5, 27.0], "elements": "O Si O Si O O O O O O Si O Si O O O O Si O Si O O O Si O O Si O O O O Si Si Si O O Si O Si O O O O O O O Si Si Si O Si O Si Si O Si O O O O Si O Si Si O O O O O O Si O O Hf O O Hf Hf Hf Hf O Hf O O Hf O Hf Hf Hf Hf O Hf O O O Hf O O Hf Hf O O O O O O O O O O O Hf Hf O O O O O Hf O Hf Hf O Hf Hf O O O Hf O O O O O O O Hf O O O O O O O Al O O Mg O Al O O Mg", "tags": "011100111010010010100100011001100000111000110001110100000111101111111011211212222112122221111221122112222122121211212221211211122221121111121211111111111", "positions_angstrom": [[3.092, 1.121, 7.417], [0.026, 6.178, 11.922], [5.414, 5.744, 9.444], [6.801, 8.466, 10.953], [2.183, 6.984, 5.626], [3.866, 6.94, 7.666], [1.903, 2.15, 9.484], [9.708, 7.069, 12.952], [7.055, 7.852, 14.196], [9.058, 6.115, 8.335], [2.145, 9.745, 10.806], [5.565, 9.463, 7.259], [1.804, 0.98, 8.383], [10.5, 6.698, 10.378], [3.583, 2.873, 5.603], [0.832, 9.074, 6.264], [10.47, 4.36, 9.029], [8.568, 6.41, 6.825], [1.92, 10.075, 9.239], [7.041, 9.083, 7.82], [3.903, 4.361, 7.9], [10.018, 4.63, 11.96], [1.005, 6.893, 7.938], [4.42, 4.039, 6.386], [9.868, 6.897, 5.935], [9.038, 9.607, 14.279], [7.644, 9.25, 13.552], [9.535, 0.22, 5.256], [8.294, 2.97, 7.886], [3.038, 0.616, 11.37], [1.608, 6.241, 12.258], [8.001, 0.454, 5.789], [0.483, 0.132, 5.991], [3.167, 1.306, 5.812], [6.786, 10.088, 5.051], [8.024, 4.979, 6.202], [4.414, 4.373, 12.152], [5.955, 4.363, 11.642], [6.572, 5.386, 10.52], [7.524, 7.674, 7.067], [7.779, 2.079, 5.61], [0.487, 0.898, 7.438], [7.129, 8.867, 9.402], [9.29, 2.454, 13.137], [7.997, 10.326, 7.318], [5.934, 3.531, 6.592], [3.774, 6.914, 6.022], [8.969, 3.632, 9.247], [2.429, 2.169, 11.015], [1.127, 2.488, 11.92], [7.532, 3.424, 6.534], [5.419, 9.07, 11.425], [3.947, 5.738, 8.773], [5.308, 9.598, 5.662], [4.627, 8.132, 5.31], [0.841, 7.464, 6.414], [4.285, 0.281, 5.244], [9.36, 2.558, 10.432], [7.941, 9.095, 11.957], [7.023, 6.82, 11.133], [10.087, 3.009, 11.822], [4.343, 5.45, 5.558], [0.036, 6.012, 8.928], [2.826, 6.697, 11.316], [7.804, 4.56, 9.902], [4.072, 5.97, 12.044], [3.562, 3.305, 11.211], [2.769, 5.941, 9.855], [6.54, -0.098, 13.824], [1.712, 0.873, 5.18], [9.1, 3.396, 14.452], [2.876, 8.308, 11.075], [3.907, 2.532, 19.76], [6.443, 7.739, 16.251], [5.055, 0.658, 17.067], [9.108, 7.778, 21.715], [1.482, 7.559, 16.425], [10.404, 2.527, 21.343], [2.493, 7.78, 20.242], [5.156, 2.528, 21.344], [6.628, 9.528, 19.952], [0.338, 9.368, 13.575], [4.843, 8.962, 15.734], [9.157, 6.027, 19.757], [8.764, 9.618, 17.554], [9.107, 0.78, 21.714], [10.404, 6.027, 21.342], [10.406, 9.527, 21.344], [7.741, 0.778, 20.239], [1.551, 4.274, 16.183], [2.701, 7.617, 18.127], [4.243, 2.519, 17.642], [1.084, 0.432, 14.514], [9.156, 9.527, 19.757], [3.858, 7.781, 21.718], [6.812, 4.339, 16.265], [10.196, 0.468, 17.114], [3.858, 4.284, 21.719], [2.492, 4.281, 20.243], [4.146, 5.912, 17.623], [5.177, 7.716, 17.878], [1.048, 4.278, 21.765], [3.858, 0.781, 21.717], [9.108, 4.279, 21.715], [1.379, 6.03, 19.954], [1.27, 7.991, 14.563], [9.158, 2.528, 19.756], [6.301, 7.777, 21.763], [8.488, 2.653, 15.807], [6.63, 2.527, 19.954], [0.052, 4.05, 14.831], [5.156, 9.527, 21.344], [1.508, 0.887, 16.354], [7.816, 7.788, 18.115], [6.3, 0.778, 21.765], [8.052, 6.212, 16.053], [1.379, 2.528, 19.955], [1.379, 9.53, 19.955], [7.742, 4.278, 20.239], [7.94, 0.888, 18.195], [2.491, 0.779, 20.243], [9.187, 6.273, 17.655], [10.144, 8.09, 17.156], [7.741, 7.778, 20.24], [3.963, 9.432, 17.584], [2.81, 4.204, 18.032], [2.785, 0.924, 18.122], [3.907, 9.529, 19.759], [5.155, 6.027, 21.343], [6.628, 6.027, 19.952], [3.908, 6.031, 19.759], [8.215, 4.269, 17.933], [4.374, 0.853, 14.295], [1.05, 7.778, 21.767], [5.529, 2.853, 15.834], [0.633, 2.752, 17.168], [9.257, 2.328, 17.637], [5.421, 4.215, 17.935], [0.463, 5.704, 17.064], [1.05, 0.777, 21.767], [2.911, 2.586, 15.892], [6.3, 4.277, 21.765], [7.23, 9.658, 16.311], [2.791, 5.928, 16.048], [5.66, 0.037, 15.406], [2.238, 9.506, 16.562], [4.174, 3.851, 13.632], [4.859, -0.074, 12.615], [5.529, 5.879, 16.033], [4.252, 2.514, 14.67], [7.85, 4.435, 14.27], [0.809, 9.725, 11.681], [8.228, 6.324, 13.925]]}, "run_times": ["melt and quench of 2 cells with the learned potential PET-MAD, 64 runs (153 atoms): 1,910 to 5,342 s each on 4 vCPUs (AMD EPYC, Intel Xeon).", "r²SCAN relaxation, 128 runs (153 atoms): 105 to 599 s each on 16 vCPUs (AMD EPYC, Intel Xeon).", "HSE06 single point, 3 runs (153 atoms): 315 to 392 s each on 16 vCPUs (AMD EPYC)."]}